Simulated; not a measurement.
{"subject": "A step of wet etching: the Si–N bond of Si(OH)₃–N(SiH₃)₂, attacked in water by H₂O₂, keeping its O–O bond, with 3 further water molecules", "context": "The cluster is a free molecule that stands for one site of silicon nitride, with no lattice to hold it. The etchant is met in peroxide baths. Clusters and etchants are crossed systematically, so this needn't be a workable etch, and one step's rate isn't a film's etch rate.", "cluster_smiles": "O[Si:1](O)(O)[N:2]([SiH3])[SiH3]", "etchant_smiles": "[OH:3]O", "numbered_atoms": "1 is the centre, 2 leaves it, and 3 or an atom like it attacks. Protons on N, O, S and halogens are free to move, so the names are of the starting forms.", "total_charge": 0, "method": {"search": "A learned potential (OrbMol-v2), with a correction for the solvent that we fitted to DFT, searched at random for the complexes, intermediates and saddles, with protons passing directly or by way of the other molecules. It kept only paths on which the named etchant breaks the named bond, though a water may bind the centre too, and which leave the cluster's other bonds whole. So an attack by another of the molecules, on another bond or on a capping group may be faster. Most of that search ran on a quicker network that we taught to copy the potential, which then refined the lowest. All structures are closed shells, so no path by way of radicals, or of the solid's own electrons and holes, was searched.", "structures_and_vibrations": "B3LYP-D4 in PySCF, in a C-PCM continuum of water with SMD's radii (but at least 2 Å for metals), then converged the lowest candidates, followed each saddle downhill to both its ends by relaxations in short steps, and gave the vibrations, by differences of its forces. Its basis is def2-SVP on H to F, and def2-TZVP on heavier atoms without the main groups' f functions, with diffuse functions on N, chalcogens and halogens. Every structure, vibration and energy here is from DFT or beyond. ", "energies": "Final energies are single points by PySCF, in the def2-TZVPD basis with density fitting, in SMD's continuum of water at 25 °C, with SMD18's radii for Br and I and at least 2 Å for each metal. Elements past Kr have def2's scalar-relativistic core potentials, and there is no other relativity, no spin–orbit coupling and no counterpoise correction. The second continuum is C-PCM, with 1.2 times the van der Waals radii (1.32 Å for H, and at least 2.4 Å for metals) and no surface tensions. The values in a vacuum are on the same structures. There most ions with two or more negative charges don't bind their last electrons, which only the basis holds in. CCSD(T) is a composite estimate of its basis limit in a vacuum, with ωB97M-V's solvation energy added: Hartree–Fock in quadruple zeta, MP2's correlation extrapolated from triple and quadruple zeta (both by PySCF), and Psi4's DLPNO-CCSD(T) less its local MP2 in triple zeta, with its normal cut-offs, but for a tight one on pairs and looser ones on triples. The bases are jun-cc-pV(n+d)Z for H, B to F and Al to Cl, cc-pwCVnZ for the d block, and aug-cc-pwCVnZ less its highest diffuse shell for the heavier p block, with core potentials from Cu on. The d block's outer cores and the heavier p block's d shells are correlated, and other cores are frozen. On 14 small reactions of ours, the local approximation was 0.014 eV (0.6% of their mean size) from canonical CCSD(T) on average, and at most 0.04 eV (3%), and bound every complex a little too weakly.", "charges_and_bond_orders": "Charges, Wiberg's bond orders (both in intrinsic atomic orbitals) and frontier levels are ωB97M-V's in SMD. Atoms are numbered by their lines in that point's own structure, and angles are in degrees.", "free_energies": "A free energy adds to each method's energy the zero-point and thermal terms of a rigid rotor and harmonic oscillator, with Grimme's free-rotor entropy for soft modes, at 1 mol/L. Each state is the lowest arrangement that was found for it, with no symmetry number or entropy of conformers, so values are for one bond. Changes of conformer and of hydrogen bonds, the moves of protons away from an intermediate's centre or within the reactants' and products' complexes, and a metal's uptake of water are all taken to be fast.", "barriers_and_rates": "The barrier is the largest rise in free energy along the path, from the separate reactants, their complex, or any intermediate that is reached before that rise's top. B3LYP-D4, with estimated thermal terms, judges which minima off the path are so reached. But where such a minimum seemed deep enough to raise the barrier, and its way in lay within about 30 kJ/mol of that top, ωB97M-V at 25 °C settles it for all methods. Every method's barrier is along the path that is lowest by ωB97M-V, which needn't be its own lowest. Rates are Eyring's, with no tunnelling or recrossing. The continuum is that of pure water at 25 °C at every temperature, which is a rough stand-in for a hot or concentrated bath, and its own entropy is counted in the energy. Bringing molecules together costs a gas's entropy here, so a barrier from the separate reactants probably grows too fast with temperature, by roughly 15 kJ/mol in 100 K, and these rates give no reliable activation energy."}, "known_errors": "These calculations missed their check against measurements, in every method. On 31 measured rates of molecules in water, ωB97M-V's barriers are 13 kJ/mol (17%) off on average, which is over a hundredfold in rate. It orders 49 of 53 clearly different pairs of molecules' rates rightly, but its differences are about as far off as the measured ones are large. Against 19 etch rates of Si, Ge and their compounds, each taken as one site's barrier, it's 27 kJ/mol (30%) off, and orders only 16 of 21 clear pairs rightly, so it doesn't predict selectivities. Its 22 activation energies are 30 kJ/mol (51%) too low on average. No molecule tested an oxidation, fluoride's attack on Si, or any bond of Si or Ge but Si–O, and nothing tested HfO₂, ZrO₂, a low-k film or any III–V compound but AlN. For Si–N bonds, ωB97M-V's barriers are 38 kJ/mol (40%) too low on average against six etch rates of silicon nitride, and they wrongly make it faster than silica in dilute HF. In our own tests, three new searches in place of the one, with an earlier and less thorough way of following them up, moved 102 barriers by 4 kJ/mol (6%) on average, 13 of them by over 10, and by at most 26. Converging and vibrating the structures again in a triple-zeta basis on every atom moved 21 smaller cases' barriers by 1.2 kJ/mol (1.4%) on average, and by at most 4. The forces leave out the grid's response. Adding it, on a finer grid, moved 34 structures' free energies by 0.3 kJ/mol on average (0.4% of a typical barrier), and by at most 3.", "separate_reactants": {"about": "The zero of every level is the cluster alone at 1 mol/L, and the etchant together with its waters at 1 mol/L, each in the continuum.", "cluster": {"centre": "Si2", "centre's_charge": 1.9, "centre's_neighbours": [{"atoms": "Si2–N5", "group": "N(Si)(Si), which leaves", "length_ang": 1.715, "bond_order": 0.74, "charge": -1.35, "hydrogen_bonds_accepted": 0}, {"atoms": "Si2–O1", "group": "OH", "length_ang": 1.641, "bond_order": 0.75, "charge": -0.9, "hydrogen_bonds_accepted": 0, "angle_from_the_leaving_atom": 103}, {"atoms": "Si2–O3", "group": "OH", "length_ang": 1.64, "bond_order": 0.75, "charge": -0.91, "hydrogen_bonds_accepted": 0, "angle_from_the_leaving_atom": 114}, {"atoms": "Si2–O4", "group": "OH", "length_ang": 1.64, "bond_order": 0.75, "charge": -0.91, "hydrogen_bonds_accepted": 0, "angle_from_the_leaving_atom": 114}], "highest_filled_eV": -9.952, "lowest_empty_eV": 0.668}, "etchant_with_its_waters": {"molecules": "H₂O₂ + 3 H₂O", "highest_filled_eV": -10.452}}, "mechanism": "associative: the centre takes a new group, and the bond breaks afterwards", "lowest_path_found": [{"point": "the reactants' complex", "molecules": "Si₃H₉NO₃ + H₂O₂ + 3 H₂O", "free_energy_at_25_C_kJ_per_mol": {"ωB97M-V": 17.9, "PBE0-D3(BJ)": 13.7, "r²SCAN-D4": 11.8, "LC-ωPBE-D3(BJ)": 20.9, "ωB97M-V in C-PCM": 14.9}, "energy_without_thermal_terms_by_ωB97M-V_kJ_per_mol": -47.1, "centre": "Si2", "centre's_charge": 1.88, "centre's_neighbours": [{"atoms": "Si2–N5", "group": "N(Si)(Si), which leaves", "length_ang": 1.717, "bond_order": 0.74, "charge": -1.35, "hydrogen_bonds_accepted": 0}, {"atoms": "Si2–O1", "group": "OH", "length_ang": 1.634, "bond_order": 0.77, "charge": -0.92, "hydrogen_bonds_accepted": 0, "angle_from_the_leaving_atom": 105}, {"atoms": "Si2–O3", "group": "OH", "length_ang": 1.638, "bond_order": 0.76, "charge": -0.93, "hydrogen_bonds_accepted": 0, "angle_from_the_leaving_atom": 108}, {"atoms": "Si2–O4", "group": "OH", "length_ang": 1.651, "bond_order": 0.72, "charge": -0.89, "hydrogen_bonds_accepted": 1, "angle_from_the_leaving_atom": 114}]}, {"point": "saddle 1", "what": "Between the two ends of its descents, Si2–O9 forms and H23 moves from O9 to O12.", "unstable_mode_per_cm": "399i", "that_mode_mostly_changes": ["O9–H23", "O12–H23"], "free_energy_at_25_C_kJ_per_mol": {"ωB97M-V": 75.9, "PBE0-D3(BJ)": 73.1, "r²SCAN-D4": 62.0, "LC-ωPBE-D3(BJ)": 75.1, "ωB97M-V in C-PCM": 81.1}, "energy_without_thermal_terms_by_ωB97M-V_kJ_per_mol": 13.1, "note": "By ωB97M-V, with the thermal terms, it lies under a neighbouring minimum, and so is no barrier from that side.", "centre": "Si2", "centre's_charge": 1.83, "centre's_neighbours": [{"atoms": "Si2–N5", "group": "N(Si)(Si), which leaves", "length_ang": 1.753, "bond_order": 0.68, "charge": -1.34, "hydrogen_bonds_accepted": 0}, {"atoms": "Si2–O1", "group": "OH", "length_ang": 1.665, "bond_order": 0.73, "charge": -0.91, "hydrogen_bonds_accepted": 0, "angle_from_the_leaving_atom": 118}, {"atoms": "Si2–O3", "group": "OH", "length_ang": 1.691, "bond_order": 0.67, "charge": -0.87, "hydrogen_bonds_accepted": 1, "angle_from_the_leaving_atom": 121}, {"atoms": "Si2–O4", "group": "OH", "length_ang": 1.714, "bond_order": 0.62, "charge": -0.94, "hydrogen_bonds_accepted": 0, "angle_from_the_leaving_atom": 98}, {"atoms": "Si2–O9", "group": "O(O)", "length_ang": 1.98, "bond_order": 0.35, "charge": -0.45, "hydrogen_bonds_accepted": 1, "angle_from_the_leaving_atom": 83}], "other_changing_bonds": [{"atoms": "O9–H23", "length_ang": 1.264, "bond_order": 0.37}, {"atoms": "O12–H23", "length_ang": 1.16, "bond_order": 0.47}]}, {"point": "intermediate 1", "what": "an adduct", "molecules": "Si₃H₁₀NO₅⁻ + H₃O⁺ + 2 H₂O", "free_energy_at_25_C_kJ_per_mol": {"ωB97M-V": 80.2, "PBE0-D3(BJ)": 77.4, "r²SCAN-D4": 66.4, "LC-ωPBE-D3(BJ)": 79.9, "ωB97M-V in C-PCM": 87.9}, "energy_without_thermal_terms_by_ωB97M-V_kJ_per_mol": 12.8, "centre": "Si2", "centre's_charge": 1.82, "centre's_neighbours": [{"atoms": "Si2–N5", "group": "N(Si)(Si), which leaves", "length_ang": 1.762, "bond_order": 0.66, "charge": -1.34, "hydrogen_bonds_accepted": 0}, {"atoms": "Si2–O1", "group": "OH", "length_ang": 1.673, "bond_order": 0.72, "charge": -0.91, "hydrogen_bonds_accepted": 0, "angle_from_the_leaving_atom": 118}, {"atoms": "Si2–O3", "group": "OH", "length_ang": 1.699, "bond_order": 0.66, "charge": -0.87, "hydrogen_bonds_accepted": 1, "angle_from_the_leaving_atom": 122}, {"atoms": "Si2–O4", "group": "OH", "length_ang": 1.727, "bond_order": 0.6, "charge": -0.94, "hydrogen_bonds_accepted": 0, "angle_from_the_leaving_atom": 97}, {"atoms": "Si2–O9", "group": "O(O)", "length_ang": 1.905, "bond_order": 0.41, "charge": -0.48, "hydrogen_bonds_accepted": 1, "angle_from_the_leaving_atom": 83}]}, {"point": "saddle 2", "what": "Between the two ends of its descents, H25 moves from O10 to N5.", "unstable_mode_per_cm": "727i", "that_mode_mostly_changes": ["N5–H25", "O10–H25"], "free_energy_at_25_C_kJ_per_mol": {"ωB97M-V": 102.1, "PBE0-D3(BJ)": 97.2, "r²SCAN-D4": 84.8, "LC-ωPBE-D3(BJ)": 101.7, "ωB97M-V in C-PCM": 106.3}, "energy_without_thermal_terms_by_ωB97M-V_kJ_per_mol": 33.1, "centre": "Si2", "centre's_charge": 1.82, "centre's_neighbours": [{"atoms": "Si2–N5", "group": "N(Si)(Si), which leaves", "length_ang": 1.904, "bond_order": 0.51, "charge": -1.24, "hydrogen_bonds_accepted": 1}, {"atoms": "Si2–O1", "group": "OH", "length_ang": 1.673, "bond_order": 0.7, "charge": -0.91, "hydrogen_bonds_accepted": 0, "angle_from_the_leaving_atom": 92}, {"atoms": "Si2–O3", "group": "OH", "length_ang": 1.689, "bond_order": 0.66, "charge": -0.87, "hydrogen_bonds_accepted": 1, "angle_from_the_leaving_atom": 89}, {"atoms": "Si2–O4", "group": "OH", "length_ang": 1.692, "bond_order": 0.65, "charge": -0.86, "hydrogen_bonds_accepted": 1, "angle_from_the_leaving_atom": 89}, {"atoms": "Si2–O8", "group": "O(O)", "length_ang": 1.815, "bond_order": 0.52, "charge": -0.58, "hydrogen_bonds_accepted": 0, "angle_from_the_leaving_atom": 173}], "other_changing_bonds": [{"atoms": "N5–H25", "length_ang": 1.409, "bond_order": 0.33}, {"atoms": "O10–H25", "length_ang": 1.151, "bond_order": 0.5}]}, {"point": "intermediate 2", "what": "an adduct", "molecules": "Si₃H₁₁NO₅ + 3 H₂O", "free_energy_at_25_C_kJ_per_mol": {"ωB97M-V": 49.4, "PBE0-D3(BJ)": 53.9, "r²SCAN-D4": 44.9, "LC-ωPBE-D3(BJ)": 53.3, "ωB97M-V in C-PCM": 45.5}, "energy_without_thermal_terms_by_ωB97M-V_kJ_per_mol": -22.5, "centre": "Si2", "centre's_charge": 1.84, "centre's_neighbours": [{"atoms": "Si2–N5", "group": "NH(Si)(Si), which leaves", "length_ang": 2.038, "bond_order": 0.37, "charge": -1.1, "hydrogen_bonds_accepted": 0}, {"atoms": "Si2–O1", "group": "OH", "length_ang": 1.666, "bond_order": 0.71, "charge": -0.92, "hydrogen_bonds_accepted": 0, "angle_from_the_leaving_atom": 86}, {"atoms": "Si2–O3", "group": "OH", "length_ang": 1.654, "bond_order": 0.72, "charge": -0.91, "hydrogen_bonds_accepted": 0, "angle_from_the_leaving_atom": 86}, {"atoms": "Si2–O4", "group": "OH", "length_ang": 1.668, "bond_order": 0.69, "charge": -0.9, "hydrogen_bonds_accepted": 0, "angle_from_the_leaving_atom": 85}, {"atoms": "Si2–O9", "group": "O(O)", "length_ang": 1.778, "bond_order": 0.55, "charge": -0.54, "hydrogen_bonds_accepted": 1, "angle_from_the_leaving_atom": 174}]}, {"point": "saddle 3", "what": "Between the two ends of its descents, Si2–N5 breaks.", "unstable_mode_per_cm": "191i", "that_mode_mostly_changes": ["Si2–N5"], "free_energy_at_25_C_kJ_per_mol": {"ωB97M-V": 52.4, "PBE0-D3(BJ)": 58.4, "r²SCAN-D4": 47.6, "LC-ωPBE-D3(BJ)": 60.6, "ωB97M-V in C-PCM": 48.0}, "energy_without_thermal_terms_by_ωB97M-V_kJ_per_mol": -14.0, "centre": "Si2", "centre's_charge": 1.88, "centre's_neighbours": [{"atoms": "Si2–N5", "group": "NH(Si)(Si), which leaves", "length_ang": 2.382, "bond_order": 0.2, "charge": -1.14, "hydrogen_bonds_accepted": 0}, {"atoms": "Si2–O1", "group": "OH", "length_ang": 1.65, "bond_order": 0.72, "charge": -0.89, "hydrogen_bonds_accepted": 0, "angle_from_the_leaving_atom": 81}, {"atoms": "Si2–O3", "group": "OH", "length_ang": 1.647, "bond_order": 0.74, "charge": -0.91, "hydrogen_bonds_accepted": 0, "angle_from_the_leaving_atom": 80}, {"atoms": "Si2–O4", "group": "OH", "length_ang": 1.635, "bond_order": 0.75, "charge": -0.91, "hydrogen_bonds_accepted": 0, "angle_from_the_leaving_atom": 82}, {"atoms": "Si2–O8", "group": "O(O)", "length_ang": 1.739, "bond_order": 0.59, "charge": -0.55, "hydrogen_bonds_accepted": 1, "angle_from_the_leaving_atom": 174}]}, {"point": "the products' complex", "molecules": "SiH₄O₅ + Si₂H₇N + 3 H₂O", "free_energy_at_25_C_kJ_per_mol": {"ωB97M-V": 15.5, "PBE0-D3(BJ)": 12.3, "r²SCAN-D4": 4.2, "LC-ωPBE-D3(BJ)": 19.5, "ωB97M-V in C-PCM": 11.6}, "energy_without_thermal_terms_by_ωB97M-V_kJ_per_mol": -44.0, "centre": "Si2", "centre's_charge": 1.93, "centre's_neighbours": [{"atoms": "Si2–N5", "group": "NH(Si)(Si), which leaves", "length_ang": 3.761, "bond_order": 0, "charge": -1.16, "hydrogen_bonds_accepted": 1}, {"atoms": "Si2–O1", "group": "OH", "length_ang": 1.63, "bond_order": 0.77, "charge": -0.9, "hydrogen_bonds_accepted": 0}, {"atoms": "Si2–O3", "group": "OH", "length_ang": 1.62, "bond_order": 0.79, "charge": -0.93, "hydrogen_bonds_accepted": 0}, {"atoms": "Si2–O4", "group": "OH", "length_ang": 1.633, "bond_order": 0.75, "charge": -0.9, "hydrogen_bonds_accepted": 1}, {"atoms": "Si2–O9", "group": "O(O)", "length_ang": 1.673, "bond_order": 0.67, "charge": -0.57, "hydrogen_bonds_accepted": 0}]}], "barrier": {"at_25_C_kJ_per_mol": {"ωB97M-V": 102.1, "PBE0-D3(BJ)": 97.2, "r²SCAN-D4": 84.8, "LC-ωPBE-D3(BJ)": 101.7, "ωB97M-V in C-PCM": 106.3}, "range_over_the_methods_kJ_per_mol": 21.5, "that_range_as_percent_of_ωB97M-V's_barrier": 21, "by_ωB97M-V_it_runs": "from the separate reactants to saddle 2", "its_parts_by_ωB97M-V_kJ_per_mol": {"energy_in_a_vacuum": -33.7, "the_continuum": 66.8, "zero_point_energy": 7.0, "thermal_enthalpy": -6.7, "minus_T_times_entropy": 68.7}, "the_same_rise_by_the_structures'_B3LYP-D4_kJ_per_mol": 107.3}, "rates": [{"celsius": 25, "barrier_by_ωB97M-V_kJ_per_mol": 102.1, "log10_of_the_rate_per_second_with_1_mol_per_L_of_etchant": {"ωB97M-V": -5.1, "PBE0-D3(BJ)": -4.2, "r²SCAN-D4": -2.1, "LC-ωPBE-D3(BJ)": -5.0, "ωB97M-V in C-PCM": -5.8}, "log10_of_the_dilute_rate_constant_from_the_separate_reactants_by_ωB97M-V_L_per_mol_s": -5.1}, {"celsius": 80, "barrier_by_ωB97M-V_kJ_per_mol": 114.9, "log10_of_the_rate_per_second_with_1_mol_per_L_of_etchant": {"ωB97M-V": -4.1, "PBE0-D3(BJ)": -3.4, "r²SCAN-D4": -1.6, "LC-ωPBE-D3(BJ)": -4.1, "ωB97M-V in C-PCM": -4.7}}], "net_reaction": {"about": "That bond's reaction with the neutral reagent, between separate molecules in the continuum with no explicit water, each at 1 mol/L but for water, which is pure. Against eight measured equilibria, ωB97M-V's net reactions are 28 kJ/mol (109%) too favourable for the four in which HF replaces a borate's OH, and 6 (47%) off on average for the rest.", "smiles": "OO + O[Si](O)(O)N([SiH3])[SiH3] >> OO[Si](O)(O)O + [SiH3]N[SiH3]", "free_energy_at_25_C_kJ_per_mol": {"ωB97M-V": -15.9, "PBE0-D3(BJ)": -12.1, "r²SCAN-D4": -21.3, "LC-ωPBE-D3(BJ)": -8.1, "CCSD(T)": -16.7, "ωB97M-V in C-PCM": -19.2}, "energy_without_thermal_terms_by_ωB97M-V_kJ_per_mol": -5.2}, "other_saddles_or_held_points": {"about": "These are the structures' own B3LYP-D4 energies, with no thermal terms, above the reactants' complex. None is on the paths above.", "list": [{"between": ["the reactants' complex", "intermediate 2"], "is_a_saddle": true, "energy_kJ_per_mol": 102.4, "changing_bonds_ang": ["Si–O 1.86", "N–H 1.39", "O–H 1.16", "O–H 1.03", "O–H 1.54"]}, {"between": ["the products' complex", "intermediate 1"], "is_a_saddle": true, "energy_kJ_per_mol": 114.4, "changing_bonds_ang": ["Si–N 1.92", "N–H 1.50", "O–H 1.09", "O–H 1.05", "O–H 1.46"]}, {"between": ["the reactants' complex", "an adduct"], "is_a_saddle": true, "energy_kJ_per_mol": 118.9, "changing_bonds_ang": ["Si–O 1.94", "O–H 1.30", "O–H 1.14"]}]}, "starts_in_the_search": 9015, "series": ["Si–N(SiH₃)₂, with NH₂ or OH on the centre, in which what changes is the number of OH groups on the centre", "Si(OH)₃ bound to N, in which what changes is the group that leaves", "Si(OH)₃ bound to SiH₃ through a bridge, in which what changes is the bridge", "Si(OH)₃–N(SiH₃)₂ with each etchant"], "structures_ang": {"the separate cluster": ["O 1.370 1.654 0.759", "Si 0.498 1.068 -0.501", "O 1.405 0.837 -1.848", "O -0.605 2.141 -1.068", "N -0.192 -0.372 0.126", "Si 0.093 -0.876 1.779", "Si -1.209 -1.384 -0.876", "H 1.863 2.482 0.658", "H 2.133 0.199 -1.802", "H -1.312 2.427 -0.471", "H 1.529 -1.132 2.041", "H -0.408 0.120 2.756", "H -0.659 -2.144 1.958", "H -0.630 -2.744 -1.007", "H -2.565 -1.513 -0.288", "H -1.310 -0.761 -2.216"], "the reactants' complex": ["O 1.536 -0.359 -0.047", "Si 0.080 -0.404 -0.787", "O -0.047 0.571 -2.097", "O -1.098 0.123 0.241", "N -0.110 -2.027 -1.314", "Si 1.053 -3.248 -0.854", "Si -1.463 -2.481 -2.322", "O -1.999 2.642 -0.265", "O -0.901 3.005 -1.128", "O 1.580 1.376 2.028", "O -0.666 0.056 2.927", "O 0.911 3.689 0.684", "H 1.665 0.280 0.699", "H -0.319 1.499 -1.900", "H -0.985 0.009 1.217", "H 1.131 -3.414 0.617", "H 0.586 -4.523 -1.456", "H 2.409 -2.953 -1.374", "H -2.121 -3.697 -1.783", "H -1.034 -2.772 -3.714", "H -2.437 -1.366 -2.341", "H -1.775 1.704 -0.026", "H -0.194 3.297 -0.475", "H 2.325 1.405 2.647", "H 1.181 2.882 1.185", "H -0.520 -0.803 3.356", "H -1.343 0.499 3.463", "H 0.827 0.975 2.521", "H 1.729 4.034 0.296"], "saddle 1": ["O 2.202 0.041 -2.218", "Si 0.672 0.188 -1.575", "O -0.021 1.728 -1.495", "O -0.166 -0.171 -3.027", "N 0.069 -1.137 -0.597", "Si 1.116 -2.148 0.354", "Si -1.610 -1.563 -0.750", "O 2.257 1.972 0.039", "O 1.505 0.743 0.133", "O -1.145 -0.809 3.219", "O -1.674 2.540 0.531", "O 0.051 1.234 2.006", "H 2.933 0.199 -1.605", "H -0.469 1.977 -2.318", "H 0.064 -1.019 -3.430", "H 0.545 -3.521 0.357", "H 2.473 -2.200 -0.239", "H 1.245 -1.727 1.772", "H -1.879 -2.529 -1.846", "H -2.045 -2.203 0.521", "H -2.438 -0.354 -0.968", "H 1.630 2.552 -0.440", "H 0.739 0.938 1.120", "H -1.748 -1.291 2.629", "H -0.486 -1.471 3.482", "H -1.633 3.505 0.611", "H -1.124 2.317 -0.260", "H -0.382 0.432 2.423", "H -0.681 1.776 1.575"], "intermediate 1": ["O 2.177 0.055 -2.275", "Si 0.675 0.198 -1.553", "O -0.049 1.734 -1.488", "O -0.206 -0.171 -2.992", "N 0.082 -1.157 -0.595", "Si 1.140 -2.135 0.375", "Si -1.587 -1.604 -0.762", "O 2.284 1.928 -0.015", "O 1.500 0.714 0.084", "O -1.197 -0.776 3.161", "O -1.606 2.568 0.570", "O 0.031 1.232 2.024", "H 2.929 0.226 -1.691", "H -0.523 1.952 -2.304", "H 0.039 -1.010 -3.406", "H 0.594 -3.519 0.393", "H 2.501 -2.178 -0.211", "H 1.258 -1.700 1.790", "H -1.847 -2.554 -1.875", "H -2.015 -2.278 0.496", "H -2.441 -0.407 -0.950", "H 1.647 2.546 -0.428", "H 0.665 0.937 1.220", "H -1.773 -1.265 2.551", "H -0.548 -1.434 3.462", "H -1.537 3.531 0.661", "H -1.081 2.337 -0.239", "H -0.429 0.424 2.426", "H -0.683 1.805 1.571"], "saddle 2": ["O 0.090 -2.353 1.235", "Si 0.663 -0.965 0.495", "O 0.758 0.411 1.470", "O 1.079 -1.037 -1.143", "N -1.091 -0.433 -0.023", "Si -1.788 -1.435 -1.306", "Si -2.120 0.043 1.337", "O 2.404 -1.379 0.799", "O 2.715 -1.343 2.222", "O -0.807 1.814 -1.216", "O 0.934 0.998 -2.984", "O 0.553 3.005 0.667", "H 0.787 -2.935 1.571", "H 1.511 0.357 2.084", "H 1.946 -1.434 -1.320", "H -1.465 -0.848 -2.627", "H -1.308 -2.833 -1.262", "H -3.265 -1.448 -1.166", "H -1.801 -0.685 2.583", "H -3.537 -0.231 0.990", "H -1.989 1.498 1.575", "H -0.329 2.410 -0.554", "H 3.607 -0.955 2.216", "H 0.657 2.109 1.074", "H -0.920 0.801 -0.682", "H 1.773 1.485 -2.978", "H -0.152 1.646 -1.966", "H 1.077 0.224 -2.386", "H 0.018 3.514 1.295"], "intermediate 2": ["O -0.291 -1.565 2.024", "Si -0.168 -0.397 0.842", "O -0.822 -0.754 -0.634", "O 0.226 1.179 1.218", "N -2.055 0.142 1.391", "Si -2.985 0.873 0.024", "Si -2.099 1.117 2.909", "O 1.809 -2.091 0.109", "O 1.536 -0.708 0.440", "O 2.655 0.213 -3.416", "O 1.012 -1.693 -2.450", "O 3.366 0.825 -0.860", "H 0.492 -2.129 2.104", "H 0.816 -2.385 -3.099", "H 1.167 1.410 1.187", "H -2.115 1.798 -0.722", "H -4.083 1.655 0.650", "H -3.570 -0.193 -0.806", "H -3.415 0.864 3.539", "H -1.996 2.540 2.531", "H -1.019 0.699 3.820", "H 1.625 -2.104 -0.867", "H 2.171 0.955 -3.810", "H 2.940 0.534 -2.521", "H 1.590 -1.023 -2.906", "H -2.497 -0.764 1.596", "H -0.213 -1.043 -1.352", "H 2.692 0.302 -0.358", "H 3.230 1.744 -0.584"], "saddle 3": ["O -1.062 0.725 1.248", "Si -0.791 -0.272 -0.039", "O -2.041 -0.888 -0.916", "O 0.580 -0.033 -0.897", "N -1.484 1.690 -1.201", "Si -0.073 2.729 -1.462", "Si -2.904 2.389 -0.413", "O -0.403 -1.646 0.953", "O -0.428 -2.886 0.203", "O 1.736 -1.443 2.690", "O 2.888 -0.760 0.338", "O 2.104 -3.210 -0.600", "H -1.156 0.289 2.109", "H -2.093 -1.857 -0.850", "H 1.439 -0.259 -0.461", "H 0.755 2.776 -0.240", "H 0.687 2.258 -2.636", "H -0.546 4.115 -1.735", "H -2.423 3.315 0.636", "H -3.767 1.336 0.159", "H -3.694 3.162 -1.405", "H -1.751 1.239 -2.083", "H 0.527 -3.008 -0.076", "H 2.639 -0.891 1.288", "H 0.910 -1.565 2.165", "H 1.526 -0.749 3.333", "H 3.720 -0.265 0.324", "H 2.545 -2.376 -0.315", "H 2.557 -3.916 -0.115"], "the products' complex": ["O 0.092 -2.070 1.763", "Si 0.719 -0.811 0.938", "O 0.752 -1.338 -0.594", "O -0.091 0.590 1.154", "N -2.794 0.446 0.464", "Si -3.511 -0.615 1.662", "Si -2.731 0.116 -1.257", "O 3.194 -1.391 1.264", "O 2.225 -0.333 1.491", "O 1.922 0.533 -2.144", "O 4.222 -0.473 -1.007", "O 0.856 2.549 -0.661", "H -0.069 -1.978 2.714", "H 1.130 -0.718 -1.270", "H -1.068 0.576 0.950", "H -4.985 -0.452 1.750", "H -2.920 -0.316 2.988", "H -3.196 -2.003 1.256", "H -4.012 0.433 -1.939", "H -2.440 -1.327 -1.412", "H -1.655 0.933 -1.865", "H 3.637 -1.066 0.422", "H 1.574 1.358 -1.715", "H 3.463 -0.049 -1.473", "H 1.766 0.628 -3.096", "H -2.972 1.437 0.664", "H 4.867 0.239 -0.871", "H 0.513 1.979 0.061", "H 1.512 3.123 -0.237"]}, "run_times": ["search by a learned potential (OrbMol-v2) plus a model of solvation (29 atoms): 639 s on 32 vCPUs (AMD EPYC).", "convergence of saddles, with the descents to their ends, by B3LYP-D4 in C-PCM water, in PySCF, 6 runs (29 atoms): 563 to 1,780 s each on 8 vCPUs (AMD EPYC, Intel Xeon).", "relaxation of the lowest candidates by B3LYP-D4 in C-PCM water, in PySCF, 4 runs (29 atoms): 478 to 1,257 s each on 8 vCPUs (AMD EPYC, Intel Xeon).", "vibrations by B3LYP-D4 in C-PCM water, in PySCF, 7 runs (29 atoms): 542 to 1,182 s each on 32 vCPUs (AMD EPYC, Intel Xeon).", "def2-TZVPD single points in PySCF, in four functionals in SMD water, and in ωB97M-V also in C-PCM and a vacuum, 9 runs (29 atoms): 444 to 893 s each on 8 vCPUs (AMD EPYC, Intel Xeon).", "search by a learned potential (OrbMol-v2) plus a model of solvation, 2 runs (13 to 16 atoms): 121 to 198 s each on 16 vCPUs (AMD EPYC).", "relaxation of the lowest candidates by B3LYP-D4 in C-PCM water, in PySCF, 5 runs (4 to 16 atoms): 19 to 279 s each on 4 vCPUs (AMD EPYC, Intel Xeon).", "vibrations by B3LYP-D4 in C-PCM water, in PySCF (16 atoms): 222 s on 16 vCPUs (Intel Xeon).", "vibrations by B3LYP-D4 in C-PCM water, in PySCF, 4 runs (4 to 13 atoms): 13 to 184 s each on 4 vCPUs (AMD EPYC, Intel Xeon).", "search by a learned potential (OrbMol-v2) plus a model of solvation, 3 runs (4 to 10 atoms): 60 to 228 s each on 4 vCPUs (AMD EPYC).", "def2-TZVPD single points in PySCF, in four functionals in SMD water, and in ωB97M-V also in C-PCM and a vacuum, 5 runs (4 to 16 atoms): 22 to 285 s each on 4 vCPUs (AMD EPYC, Intel Xeon)."]}